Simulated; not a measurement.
{"material": "amorphous SiO₂/largely crystalline HfO₂ with an oxide layer of 75% Y and 25% Ti", "family": "dipole layers between amorphous silica and largely crystalline hafnia", "design": {"dopant": "Ti", "codopant": "Y", "share": 75}, "added_cations_1e14_per_cm2": {"Ti": 1.81, "Y": 5.44}, "method": "Learned potentials made this structure. NEP89 quenched the two films, and PET-MAD relaxed them, and then, with every mass set to 25 u, melted the middle of the stack at 5000 K, held it at 3200 K for 4.5 ps, cooled it to 1400 K in 9 ps and then to 100 K, and relaxed it. r²SCAN at 500 eV (PAW, Γ point, dipole correction) then relaxed it for up to 12 steps, towards 0.12 eV/Å. Atoms tagged 0 stayed where the potentials put them, and those tagged 2 moved as one body. The undoped stacks' and crystalline oxides' values were calculated beforehand in the DFT code, with the same PAW files. A threshold shift is the vacuum step of a blank, which is the same stack with a layer of HfO₂, less this stack's.", "check_against_measurements": "This method missed its check: for six elements, differences between mean shifts were 0.32 V off, where 0.25 was allowed and predicting no change gives 0.44. That supports a large change's direction, and not its size. The other quantities are unchecked. Measured with Ti alone, in other stacks: about +0.25 V for 1 nm of its oxide (Maeng et al., Applied Physics Letters 96, 082905, 2010). Measured with Y alone, in other stacks: −0.14 V for 0.1 nm of its oxide, and −0.22 V for 0.7 nm (Zheng et al., IEEE Transactions on Electron Devices, 2022).", "limits": "There is no silicon channel, gate metal or fixed charge, and the layer was put at the interface by hand. The potentials have no explicit long-range electrostatics. PET-MAD's energies favour large dipoles more than r²SCAN's do, so it probably exaggerates differences between layers. The slab's free faces can set its gap. The melt's height is fixed by an assumed volume for each oxide, which the added thickness mostly repeats.", "note": "This is one small glass. Its step scatters from glass to glass by 0.6 to 1.2 V, depending on the layer, so only the mean of many is a prediction. A state's shares are as the DFT code divides it among the atoms, and another division would give other shares.", "zero_of_the_shifts": "The blank only adds HfO₂ to HfO₂, which should shift nothing, yet its vacuum step lies 0.26 ± 0.05 V from that of the stack with no layer, for an unknown cause. So the zero of these shifts is unsure by about that much, and those from the blank were mostly more negative than the measured ones. This layer's mean shift is negative from the blank and positive from the stack with no layer, so the calculation doesn't show which way it moves a threshold.", "threshold_shift_of_all_cells_V": {"mean": -0.217, "standard_error": 0.07, "cells": 128, "mean_from_the_stack_with_no_layer": 0.047}, "r2SCAN": {"vacuum_step_hafnia_less_silica_eV": -0.303, "slab_gap_eV": 2.204, "highest_filled_state_shares": {"O": 0.96, "Si": 0.0, "Hf": 0.04, "Y": 0.0, "Ti": 0.0}, "lowest_empty_state_shares": {"O": 0.21, "Si": 0.01, "Hf": 0.01, "Y": 0.01, "Ti": 0.77}, "threshold_shift_V": -1.342, "largest_force_left_eV_per_angstrom": 0.093, "dopants": {"Ti": {"effective_coordination_number": 4.14, "oxygen_bond_angstrom": 1.864, "share_of_its_oxygens_on_Si": 0.67, "share_of_its_oxygens_on_Hf": 0.22}, "Y": {"effective_coordination_number": 5.57, "oxygen_bond_angstrom": 2.293, "share_of_its_oxygens_on_Si": 0.43, "share_of_its_oxygens_on_Hf": 0.61}}, "Si_O_Si_bridges": 40, "oxygens_on_one_Si": 16, "O_O_bonds": 0}, "structure_from_the_learned_potentials": {"cell_angstrom": [10.5, 10.5, 29.0], "elements": "O Si Si O O Si Si O O Si O O Si O O O O O Si O O O O O O O O O Si O O Si O O O Si Si O O O Si O O O Si O O Si O O Si Si Si O Si O O O O Si O O Si Si Si O Si Si O O O O O O Hf O Hf Hf O O O O Hf Hf O Hf O O O O O O Hf Hf O O Hf Hf O O Hf O O Hf Hf O O O O Hf Hf O O Hf O O Hf O O O O O Hf O O Hf O Hf O Hf O O O O Hf O O O Hf O O O O Hf Y Y O O Ti O Ti Y O O Y O O O O O Y O O O Y", "tags": "011101000001011010001111010101010000000011110111101000111001010111011001112211222121221112221211221122122221111211211122121212111222221211221121111111111111111111111", "positions_angstrom": [[0.079, 10.281, 7.653], [9.846, 2.637, 10.229], [5.77, 6.095, 9.924], [0.713, 3.436, 9.748], [1.404, 2.57, 7.45], [6.999, 3.404, 9.06], [5.028, 10.358, 7.018], [2.867, 2.865, 5.339], [10.083, 4.404, 7.673], [9.795, 4.608, 6.062], [2.537, 8.238, 8.422], [8.533, 3.16, 9.481], [1.362, 2.436, 5.828], [2.659, 7.315, 17.377], [6.641, 0.141, 16.7], [9.0, 10.304, 5.494], [4.814, 2.894, 12.364], [5.268, 10.115, 8.597], [1.043, 3.939, 8.249], [8.203, 4.44, 5.71], [8.692, 9.141, 9.149], [6.46, 7.44, 9.294], [1.516, 2.142, 13.577], [0.774, 8.863, 10.262], [4.459, 1.349, 6.714], [1.243, 10.117, 12.614], [0.972, 0.906, 5.438], [4.274, 8.6, 10.675], [0.024, 10.211, 6.016], [8.96, 6.37, 17.185], [4.045, 9.175, 6.485], [5.628, 1.973, 11.364], [6.815, 3.069, 7.494], [0.403, 8.743, 5.495], [2.076, 5.134, 7.855], [9.358, 0.05, 8.706], [3.682, 5.298, 8.076], [0.218, 3.483, 5.301], [10.279, 6.094, 5.612], [7.656, 1.917, 5.375], [4.43, 7.635, 11.961], [0.515, 7.515, 12.621], [9.706, 1.279, 13.228], [4.806, 0.592, 11.06], [0.621, 7.326, 6.235], [4.266, 5.557, 9.562], [9.792, 3.318, 11.695], [5.272, 9.812, 10.203], [5.526, 6.406, 11.547], [2.228, 7.192, 6.024], [1.738, 6.576, 13.306], [4.264, 2.882, 6.186], [7.805, 0.562, 6.24], [8.265, 0.832, 7.785], [0.356, 8.994, 11.826], [5.904, 2.568, 9.872], [6.806, 4.947, 9.514], [6.435, 10.212, 6.235], [4.238, 3.925, 7.443], [3.82, 1.101, 16.447], [4.31, 6.599, 7.323], [3.024, 6.974, 12.384], [3.308, 7.849, 7.033], [0.695, 0.722, 13.698], [1.146, 7.696, 9.14], [9.849, 1.024, 9.953], [7.058, 3.302, 5.923], [7.699, 8.24, 10.075], [7.124, 1.569, 11.908], [5.545, 3.432, 5.306], [0.199, 7.421, 7.819], [9.314, 9.434, 11.984], [8.229, 9.323, 18.429], [0.002, 8.753, 17.145], [4.249, 3.728, 22.173], [0.367, 3.731, 23.648], [3.575, 8.633, 18.71], [1.264, 0.046, 17.084], [5.664, 5.483, 21.69], [3.135, 5.478, 21.885], [2.809, 0.227, 23.696], [4.966, 5.683, 17.601], [6.912, 1.977, 23.274], [9.265, 5.457, 19.086], [8.386, 5.478, 21.885], [6.913, 8.976, 23.274], [3.466, 10.036, 16.907], [9.994, 2.937, 15.243], [5.217, 7.329, 15.61], [8.058, 7.226, 23.697], [5.618, 3.731, 23.645], [5.662, 1.981, 21.688], [3.713, 5.985, 15.994], [1.664, 8.975, 23.275], [4.527, 1.161, 15.005], [1.642, 9.506, 18.884], [1.663, 5.477, 23.276], [4.25, 7.228, 22.174], [9.647, 0.325, 20.092], [9.397, 3.728, 20.089], [1.663, 1.977, 23.273], [0.368, 0.231, 23.647], [1.858, 2.057, 18.716], [9.5, 3.728, 22.173], [9.5, 7.229, 22.174], [0.367, 7.232, 23.65], [0.413, 1.982, 21.69], [2.829, 4.202, 16.059], [4.343, 0.022, 19.707], [6.476, 10.298, 18.585], [5.26, 5.519, 19.559], [3.136, 8.977, 21.885], [7.239, 1.57, 19.092], [8.881, 4.649, 15.853], [8.059, 0.226, 23.696], [4.315, 3.777, 19.961], [6.777, 6.926, 17.084], [7.167, 5.882, 19.002], [2.808, 7.225, 23.698], [3.135, 1.98, 21.884], [5.533, 8.468, 18.086], [8.385, 8.978, 21.885], [0.707, 6.82, 16.813], [2.809, 3.727, 23.699], [9.626, 7.258, 19.969], [9.499, 0.229, 22.172], [10.083, 1.003, 17.534], [9.086, 2.016, 19.109], [0.69, 5.488, 18.288], [4.248, 0.228, 22.172], [5.617, 0.232, 23.646], [0.414, 5.482, 21.691], [8.385, 1.979, 21.884], [5.617, 7.231, 23.649], [10.118, 9.072, 19.356], [0.414, 8.981, 21.689], [5.23, 8.27, 13.2], [0.254, 5.296, 15.67], [6.914, 5.477, 23.275], [5.664, 8.981, 21.69], [7.521, 10.299, 14.118], [7.531, 8.188, 15.688], [8.059, 3.727, 23.698], [3.622, 1.956, 19.446], [10.023, 5.698, 11.334], [8.707, 9.935, 16.148], [0.482, 10.427, 15.121], [2.06, 6.926, 14.87], [10.32, 3.493, 13.549], [4.138, 7.136, 19.973], [8.224, 0.309, 12.598], [3.556, 3.08, 14.074], [1.012, 6.35, 10.014], [2.275, 1.615, 16.187], [6.232, 6.235, 13.896], [9.159, 3.675, 17.634], [7.011, 5.346, 15.734], [4.525, 1.868, 17.676], [4.475, 5.145, 14.259], [8.459, 7.107, 10.922], [5.639, 9.494, 15.049], [8.952, 4.742, 13.7], [1.156, 5.055, 13.008], [6.784, 9.431, 10.81], [1.074, 3.424, 17.033]]}, "structure_after_r2SCAN": {"cell_angstrom": [10.5, 10.5, 29.0], "elements": "O Si Si O O Si Si O O Si O O Si O O O O O Si O O O O O O O O O Si O O Si O O O Si Si O O O Si O O O Si O O Si O O Si Si Si O Si O O O O Si O O Si Si Si O Si Si O O O O O O Hf O Hf Hf O O O O Hf Hf O Hf O O O O O O Hf Hf O O Hf Hf O O Hf O O Hf Hf O O O O Hf Hf O O Hf O O Hf O O O O O Hf O O Hf O Hf O Hf O O O O Hf O O O Hf O O O O Hf Y Y O O Ti O Ti Y O O Y O O O O O Y O O O Y", "tags": "011101000001011010001111010101010000000011110111101000111001010111011001112211222121221112221211221122122221111211211122121212111222221211221121111111111111111111111", "positions_angstrom": [[0.079, 10.281, 7.653], [9.855, 2.636, 10.222], [5.785, 6.093, 9.904], [0.724, 3.423, 9.739], [1.404, 2.57, 7.45], [7.014, 3.394, 9.057], [5.028, 10.358, 7.018], [2.867, 2.865, 5.339], [10.083, 4.404, 7.673], [9.795, 4.608, 6.062], [2.537, 8.238, 8.422], [8.55, 3.157, 9.466], [1.362, 2.436, 5.828], [2.744, 7.296, 17.3], [6.752, 0.126, 16.659], [9.0, 10.304, 5.494], [4.854, 2.911, 12.32], [5.268, 10.115, 8.597], [1.043, 3.939, 8.249], [8.203, 4.44, 5.71], [8.703, 9.13, 9.131], [6.481, 7.425, 9.253], [1.564, 2.172, 13.506], [0.792, 8.872, 10.243], [4.459, 1.349, 6.714], [1.293, 10.127, 12.57], [0.972, 0.906, 5.438], [4.284, 8.598, 10.641], [0.024, 10.211, 6.016], [9.053, 6.364, 17.091], [4.045, 9.175, 6.485], [5.661, 1.962, 11.348], [6.815, 3.069, 7.494], [0.403, 8.743, 5.495], [2.076, 5.134, 7.855], [9.358, 0.05, 8.706], [3.682, 5.298, 8.076], [0.218, 3.483, 5.301], [10.279, 6.094, 5.612], [7.656, 1.917, 5.375], [4.462, 7.647, 11.932], [0.543, 7.53, 12.605], [9.762, 1.27, 13.183], [4.824, 0.587, 11.066], [0.621, 7.326, 6.235], [4.279, 5.554, 9.554], [9.804, 3.328, 11.679], [5.279, 9.817, 10.195], [5.554, 6.42, 11.516], [2.228, 7.192, 6.024], [1.778, 6.587, 13.254], [4.264, 2.882, 6.186], [7.805, 0.562, 6.24], [8.265, 0.832, 7.785], [0.387, 9.006, 11.809], [5.928, 2.534, 9.846], [6.816, 4.934, 9.516], [6.435, 10.212, 6.235], [4.238, 3.925, 7.443], [3.908, 1.108, 16.35], [4.31, 6.599, 7.323], [3.054, 6.988, 12.336], [3.308, 7.849, 7.033], [0.759, 0.747, 13.651], [1.148, 7.695, 9.137], [9.846, 1.02, 9.952], [7.058, 3.302, 5.923], [7.701, 8.236, 10.053], [7.156, 1.574, 11.889], [5.545, 3.432, 5.306], [0.199, 7.421, 7.819], [9.342, 9.426, 11.959], [8.315, 9.23, 18.336], [0.122, 8.75, 17.076], [4.377, 3.68, 22.045], [0.495, 3.683, 23.519], [3.656, 8.602, 18.627], [1.363, 0.107, 17.052], [5.793, 5.435, 21.562], [3.263, 5.43, 21.757], [2.937, 0.179, 23.568], [5.063, 5.669, 17.503], [7.041, 1.929, 23.145], [9.356, 5.421, 18.995], [8.514, 5.43, 21.757], [7.042, 8.929, 23.146], [3.554, 10.048, 16.821], [10.02, 2.935, 15.159], [5.295, 7.345, 15.544], [8.186, 7.178, 23.569], [5.746, 3.683, 23.517], [5.79, 1.933, 21.56], [3.81, 5.992, 15.928], [1.792, 8.928, 23.147], [4.646, 1.169, 14.927], [1.747, 9.478, 18.812], [1.792, 5.429, 23.148], [4.378, 7.18, 22.046], [9.737, 0.274, 19.967], [9.533, 3.685, 19.968], [1.792, 1.929, 23.145], [0.496, 0.183, 23.519], [1.934, 1.878, 18.535], [9.629, 3.68, 22.045], [9.628, 7.182, 22.046], [0.495, 7.184, 23.521], [0.541, 1.934, 21.562], [2.871, 4.233, 15.993], [4.462, -0.006, 19.604], [6.587, 10.237, 18.532], [5.356, 5.461, 19.452], [3.264, 8.929, 21.757], [7.327, 1.522, 19.004], [8.929, 4.653, 15.787], [8.187, 0.179, 23.568], [4.393, 3.724, 19.836], [6.873, 6.937, 17.018], [7.264, 5.846, 18.902], [2.936, 7.177, 23.57], [3.263, 1.932, 21.756], [5.609, 8.462, 17.965], [8.513, 8.931, 21.757], [0.794, 6.808, 16.71], [2.938, 3.679, 23.571], [9.735, 7.21, 19.864], [9.627, 0.181, 22.044], [10.12, 1.0, 17.422], [9.164, 1.973, 19.014], [0.777, 5.447, 18.164], [4.377, 0.181, 22.044], [5.745, 0.184, 23.518], [0.543, 5.434, 21.563], [8.514, 1.931, 21.755], [5.745, 7.183, 23.521], [10.23, 9.02, 19.265], [0.542, 8.933, 21.561], [5.267, 8.291, 13.155], [0.31, 5.271, 15.568], [7.042, 5.429, 23.147], [5.792, 8.933, 21.562], [7.603, 10.315, 14.097], [7.617, 8.169, 15.586], [8.188, 3.679, 23.57], [3.688, 1.898, 19.347], [10.012, 5.702, 11.337], [8.806, 9.922, 16.08], [0.569, 10.462, 15.075], [2.105, 6.925, 14.814], [10.393, 3.546, 13.512], [4.26, 7.097, 19.856], [8.282, 0.326, 12.578], [3.618, 3.095, 14.035], [1.004, 6.351, 10.007], [2.377, 1.634, 16.044], [6.323, 6.281, 13.838], [9.216, 3.664, 17.544], [7.074, 5.366, 15.664], [4.589, 1.89, 17.582], [4.558, 5.158, 14.198], [8.443, 7.108, 10.922], [5.72, 9.499, 15.025], [9.019, 4.804, 13.618], [1.211, 5.074, 12.94], [6.79, 9.425, 10.774], [1.129, 3.427, 16.938]]}, "run_times": ["melt and quench of 2 cells with the learned potential PET-MAD, 64 runs (165 atoms): 2,120 to 9,281 s each on 4 vCPUs (AMD EPYC, Intel Xeon).", "r²SCAN relaxation, 128 runs (165 atoms): 113 to 1,138 s each on 16 vCPUs (AMD EPYC, Intel Xeon).", "HSE06 single point, 4 runs (165 atoms): 720 to 931 s each on 16 vCPUs (Intel Xeon)."]}